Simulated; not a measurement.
{"formula": "SmB6O8[B(OH)3](OH)5", "space_group": "P-1", "property": "Bader charges", "method": {"name": "r²SCAN+rVV10, with Bader's analysis of the density", "program": "our DFT code", "known_error": "In our tests on ten compounds of lanthanides with 4f in the core, our DFT code's charge on the lanthanide was 0.03 to 0.08 e higher than VASP's, and no other element's differed by more."}, "notes": ["Sites are numbered by element in the order of the structure's list, and are given only where an element's atoms differ by 0.05 e or more.", "A Bader charge is not an oxidation state: in a salt it's usually smaller, and in an alloy it also counts how the atoms share the space.", "Our own script averages the atoms' charges, and gives any maximum of the density on a bond between two like atoms of a non-metal or metalloid to those atoms.", "The remaining notes are on the crystal's structure and ground state.", "Sm is calculated as trivalent, with its 4f electrons held in the core, so their moment and levels are left out. Its PAW file is pslibrary's, regenerated with an added f projector that was set by agreement with VASP.", "Sm's empty 4f level may really lie below the conduction band, and narrow the gap.", "The gap in r²SCAN+rVV10 is usually too narrow, unless a real 4f level lies inside it."], "structure": {"cell": {"a": 6.792, "b": 7.124, "c": 12.28, "alpha": 92.61, "beta": 99.62, "gamma": 102.22}, "sites": [["Sm", "2i", 0.2106, 0.2401, 0.4544], ["H", "2i", 0.0427, 0.1639, 0.1348], ["H", "2i", 0.0348, 0.6083, 0.0842], ["H", "2i", 0.1297, 0.5662, 0.6447], ["H", "2i", 0.2025, 0.7405, 0.2244], ["H", "2i", 0.2741, 0.5105, 0.8746], ["H", "2i", 0.3938, 0.2356, 0.0875], ["H", "2i", 0.45, 0.1728, 0.9099], ["H", "2i", 0.4845, 0.9735, 0.6366], ["B", "2i", 0.0661, 0.8295, 0.3625], ["B", "2i", 0.1212, 0.0071, 0.7801], ["B", "2i", 0.2655, 0.7561, 0.5447], ["B", "2i", 0.2808, 0.6666, 0.0144], ["B", "2i", 0.3231, 0.2941, 0.7073], ["B", "2i", 0.3432, 0.6241, 0.3681], ["B", "2i", 0.4091, 0.4014, 0.225], ["O", "2i", 0.0443, 1.0005, 0.3055], ["O", "2i", 0.1005, 0.8993, 0.8667], ["O", "2i", 0.1217, 0.6923, 0.6191], ["O", "2i", 0.1261, 0.3042, 0.6392], ["O", "2i", 0.1659, 0.8932, 0.4771], ["O", "2i", 0.1878, 0.5276, 0.9301], ["O", "2i", 0.1752, 0.6935, 0.098], ["O", "2i", 0.2059, 0.7388, 0.3068], ["O", "2i", 0.2859, 0.5915, 0.4743], ["O", "2i", 0.3018, 0.1338, 0.7782], ["O", "2i", 0.302, 0.4333, 0.308], ["O", "2i", 0.3209, 0.2498, 0.1495], ["O", "2i", 0.4107, 0.4735, 0.7796], ["O", "2i", 0.4494, 0.2703, 0.6243], ["O", "2i", 0.4751, 0.8479, 0.5999], ["O", "2i", 0.4765, 0.7653, 0.0172]], "relaxed_in": "r²SCAN+rVV10", "starting_structure": "a calculated one from the Materials Project"}, "values": {"mean_charges_e": {"Sm": 2.33, "H": 0.65, "B": 2.44, "O": -1.54}, "charges_of_unlike_sites_e": {"H1": 0.64, "H2": 0.66, "H3": 0.63, "H4": 0.68, "H5": 0.66, "H6": 0.66, "H7": 0.66, "H8": 0.61, "O1": -1.62, "O2": -1.45, "O3": -1.43, "O4": -1.61, "O5": -1.6, "O6": -1.46, "O7": -1.47, "O8": -1.52, "O9": -1.61, "O10": -1.62, "O11": -1.62, "O12": -1.47, "O13": -1.62, "O14": -1.61, "O15": -1.41, "O16": -1.46}, "mean_basin_volumes_Å3": {"Sm": 14.7, "H": 1.7, "B": 1.3, "O": 15.2}}, "ground_state": {"method": "r²SCAN+rVV10", "program": "our DFT code", "energy_above_hull_meV_per_atom": 0, "magnetic_order_without_4f_moments": "none"}, "run_times": {"this_property": ["Our DFT code, r²SCAN+rVV10 single point with Bader charges (64 atoms, 80 k-points): 65 s on 16 vCPUs (AMD EPYC)."]}}